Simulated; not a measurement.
{"title": "A matched pair for the selective deposition of W: WF₆, with Hacac as the inhibitor, on TiN(100) and on Al₂O₃", "precursor": "WF₆ [tungsten hexafluoride]", "inhibitor": "Hacac [acetylacetone (enol)]", "co-reactant": "H₂ [hydrogen]", "series": ["Selective deposition: each precursor, after Hacac [acetylacetone (enol)], on two surfaces. The first is bare TiN(100), and the second is amorphous Al₂O₃ with 7.2 OH per nm²", "Selective deposition: WF₆ [tungsten hexafluoride], after each inhibitor, on two surfaces. The first is bare TiN(100), and the second is amorphous Al₂O₃ with 7.2 OH per nm²"], "method": "Plane-wave PAW DFT, on periodic slabs. Learned potentials quenched any glass and proposed the poses and paths, and r²SCAN+rVV10 refined the lowest, so it gives the structures, bond lengths and charges. The other functionals' energies are single points on those structures, with hybrids only where the slab has a gap. A lower pose or path may exist, and only a few sorts of first reaction were searched. On a layer those were up to three sorts at what is left of the surface, and one attack on the inhibitor.", "known_errors": "Such calculations failed our test of whether they predict a measured selectivity. A kinetic rule, which we fixed beforehand, turned their energies into a call of growth on one surface, on the other, or with no selectivity. It was right for 22 of 50 published cases (44%), where always saying “no selectivity” is right for 25. Of the 25 selective cases it got 6 and had 3 backwards, and it called 9 of the other 25 selective. Where all the functionals agreed it was right for 19 of 38. On 24 further cases it got 11, as does that same guess. This tests the slabs, the energies and that rule together, and says nothing of any one energy's accuracy. The simpler comparisons of rates that are given here weren't tested themselves, and neither they nor the methods' agreement should be read as a forecast of whether or where a film grows. Each surface is one small, ideal patch, which is taken to stay as it is. A rate is that of the most reactive site that was found, however scarce, so a face with few such sites can seem as reactive as one with many. Steps, grain boundaries, dirt, later reactions, the precursor's decomposition in the gas and the growth of nuclei are left out, so a ratio of first steps' rates isn't a film's selectivity. This method's transition states missed our check against measurements: r²SCAN+rVV10 put 18 of 19, mostly of small molecules on silicon and metals, lower against the gas than experiments do, and was off by 0.38 eV on average (76% of their mean size, or 3.7 decades in a rate at 250 °C), and rev-vdW-DF2 by 0.30 eV (59%). A second check judged r²SCAN+rVV10's mean errors by pass marks that we fixed beforehand. Its measurements are mostly of small molecules, and its desorptions mostly of weakly bound ones, near 200 K. The 55 free-energy barriers to desorption from metals were 22% off, mostly too high, which passes, but is no better than guessing one value for all (rev-vdW-DF2 was 30% off, mostly too low, and misses). Without Au and Ag r²SCAN+rVV10's error is 32%, which would miss. The 31 on bare oxides and graphite were 18% off, which passes (rev-vdW-DF2 was 29% off, and misses). The 20 prefactors of desorption were 1.5 decades off, mostly too high, which only just passes, but is no better than guessing one value for all. The 16 free-energy barriers to a first reaction on metals were 26% off, mostly too low, which misses (rev-vdW-DF2 was 26% off, mostly too low, and misses). The 14 free-energy barriers to a layer's decomposition on metals were 51% off, mostly too high, which misses, and is no better than guessing one value for all (rev-vdW-DF2 was 50% off, and misses). The worst was four times too high, in a perfect layer that left its fragments no free site, and 3 more layers gave no value. The 10 chances that a precursor reacts at a collision were 4.2 decades off, too high in 8, which misses, and is no better than guessing one value for all (rev-vdW-DF2 was 4.0 decades off, too high in 8, and misses). About half of those references are our estimates from the dose that saturates a face, whereas the calculation is for its best site. The 12 chances that H₂ or CH₄ reacts at a collision with a metal were 1.6 decades off, too high in 12, which passes (rev-vdW-DF2 was 1.0 decades off, too high in 10, and passes). The 43 full layers' densities were 27% off, which misses. On metals the outcome was right for 42 of 43 molecules that react on heating, and 18 of 27 that leave whole, which misses. Another 5 of its slowest cases hadn't ended. No rate was checked for a precursor of Mo, Ru or Hf, on a native oxide, or for any precursor on a layer. The Al₂O₃ slab isn't in its lowest form. The values here count from the slab as it was prepared, unless they say otherwise.", "definitions": "Energies are electronic ones, in eV, with no zero-point term. A binding energy, a top and a reaction energy count from the surface and the molecule apart, and are negative where they lie lower. A reaction's top is its highest saddle, or what stands in for one, and its products may lie higher still. Its barrier is that top above the whole molecule's bound state, as it's given. No barrier was searched between that state and the gas or a path's start, so the desorption barrier is taken as the binding's size. A reaction's values are those of the site where its path was followed, and its product may lie lower at another. A table of the fastest reaction's rates takes each method's own fastest at each temperature. But on a layer each reaction's way in from the gas was followed too, and gives the top where it's the harder step. A layer's loss counts from the intact layer, with any co-reactant apart. It's that of one of the better-held molecules, so a weaker one may go sooner, and the last ones later. A method that has no value for it is given r²SCAN+rVV10's in the fates. Those and the uptakes are a freshly dosed layer's, before any co-reactant. A star marks what is bound to the surface, and ·H a molecule or ligand that has taken up a hydrogen.", "rates": {"about": "Rates are by transition-state theory, from each named method's energies on r²SCAN+rVV10's structures, with a value for each temperature. The spread is the range of the methods' logarithms. rev-vdW-DF2 and optB88-vdW are close kin, so their agreement shows little. Gases are ideal, with their translation, rigid rotation, symmetry number and spin. Calculated vibrations are r²SCAN+rVV10's harmonic ones, of the whole molecule and of the surface's light atoms that it engages. A small imaginary one counts as real, and any under 50 cm⁻¹ is raised to that. Vibrations from the clean face are r²SCAN+rVV10's harmonic ones for the same sort of state without the inhibitor, so they leave out any entropy that crowding takes. Estimated vibrations come from a rule of ours, which turns a gas's rigid motions into soft vibrations and is fitted to calculated ones, so their prefactors are only typical ones. On 919 calculated states, most of them outside that fit, it misses the free energy's thermal part by 12% on average (about 13-fold in a rate at 280 °C), and by far more with bulky ligands, so it's shifted to match a like calculated state where there is one. Every site is taken to cover 0.2 nm², to match the calculated one, to ignore its neighbours and to trap each molecule that strikes it while it's empty. Desorption follows from that by detailed balance. “At once” marks a constant over kT/h, about 10¹³ s⁻¹, where this theory fails and no spread is given. A reaction's rate is how fast an unreacted site is converted for good, if that were its only reaction. A product can fall back until its by-product leaves, or until a further step uses it up, which is assumed to take a second. Only the time that a site spends unreacted is counted, unless a reaction's note says otherwise, so a rate can exceed that step's. A layer's group that leaves as a molecule counts as lost only once it's in the gas. An H atom that splits off an arriving molecule on a metal is assumed not to return. The rate includes the wait for a molecule, so it can't exceed the collisions, and methods that all reach that limit may still differ on the barrier. Tunnelling, other conformers and a weakly bound molecule's free gliding are left out, so the spread isn't the whole error. These are single steps on an ideal face, and not rates of growth.", "celsius": [250, 400, 550], "pressures_Pa": {"precursor": 10, "inhibitor": 100, "co-reactant": 100}}, "surfaces": {"TiN(100)": {"is": "bare TiN(100)", "work_function_eV": {"r²SCAN+rVV10": 2.79}}, "Al₂O₃": {"is": "amorphous Al₂O₃ with 7.2 OH per nm²", "note": "This is one patch of 1.1 nm² of one glass, whose sites differ from each other and from other patches'.", "slab's_band_edges_from_the_vacuum_eV": {"r²SCAN+rVV10": {"highest_filled": -6.72, "lowest_empty": -2.14}, "HSE06-D3(BJ)": {"highest_filled": -7.6, "lowest_empty": -1.92}}}}, "precursor_on_the_clean_surfaces": {"TiN(100)": {"whole_molecule": {"held_by": "1 bond between its W and the face's N and 4 bonds between its F and the face's Ti", "shortest_distances_Å": {"its W to the face's N": 2.05, "its F to the face's Ti": 2.03}, "its_most_stretched_bond": "W–F, by 13%", "bader_charge_of_the_bound_molecule_e": -1.38, "binding_energy_eV": {"r²SCAN+rVV10": -3.66, "rev-vdW-DF2": -2.94, "optB88-vdW": -3.18, "spread": "0.72 eV (20%)"}, "vibrations": "calculated", "desorption": {"log10_prefactor_per_second_at_400_C": 17.7, "log10_rate_constant_per_second": {"r²SCAN+rVV10": [-16.3, -8.7], "rev-vdW-DF2": [-9.4, -3.3, 0.5], "optB88-vdW": [-11.7, -1.0]}}}, "fastest_reaction_by_r²SCAN+rVV10_at_400_C": {"equation": "WF₆ → WF₅* + F*", "sort": "scission of its W–F bond", "lengths_at_its_top_Å": {"W–F, parting": 2.82}, "bader_charge_of_the_gas's_atoms_at_its_end_e": -1.73, "reaction_energy_eV": {"r²SCAN+rVV10": -4.99, "rev-vdW-DF2": -4.08, "optB88-vdW": -4.39, "spread": "0.91 eV (18%)"}, "vibrations": "calculated", "log10_prefactor_per_second_at_400_C": 13.1}}, "Al₂O₃": {"cell": "1.11 nm², 111 atoms before the gas, 1×1 k-points and 570 eV", "doubts": ["Some of these results are doubtful; see the notes after them."], "whole_molecule": {"held_by": "1 bond between its W and the face's O, 1 bond between its F and the face's Al and 4 hydrogen bonds between its F and the face's H", "shortest_distances_Å": {"its W to the face's O": 1.77, "its F to the face's Al": 1.92, "its F to the face's H": 1.41}, "its_most_stretched_bond": "W–F, by 14%", "bader_charge_of_the_bound_molecule_e": -0.68, "binding_energy_eV": {"r²SCAN+rVV10": -1.97, "rev-vdW-DF2": -1.42, "optB88-vdW": -1.66, "HSE06-D3(BJ)": -1.86, "ωB97M-V": -2.02, "spread": "0.60 eV (30%)"}, "vibrations": "calculated", "desorption": {"log10_prefactor_per_second_at_400_C": 18.4, "log10_rate_constant_per_second": {"r²SCAN+rVV10": [0.9, 4.8, 7.3], "rev-vdW-DF2": [6.2, 8.9, 10.6], "optB88-vdW": [7.2, 9.2], "HSE06-D3(BJ)": [1.9, 5.6, 7.9], "ωB97M-V": [0.4, 4.5, 7.0]}}}, "fastest_reaction_by_r²SCAN+rVV10_at_400_C": {"equation": "O–H* + WF₆ → O–WF₅* + HF", "doubts": ["Its top is the highest structure on the lowest way through all that DFT's search calculated, and may be no true saddle.", "Some of these results are doubtful; see the notes after them."], "sort": "exchange of its F with the face's O–H", "lengths_at_its_top_Å": {"O–H, parting": 1.32, "H–F, forming": 1.05, "W–O, forming": 1.91}, "reaction_energy_with_the_by_product_in_the_gas_eV": {"r²SCAN+rVV10": -1.24, "rev-vdW-DF2": -1.05, "optB88-vdW": -1.21, "HSE06-D3(BJ)": -1.45, "ωB97M-V": -1.34, "spread": "0.40 eV (32%)"}, "desorption_barrier_of_the_by_product_eV": {"r²SCAN+rVV10": 0.55, "rev-vdW-DF2": 0.49, "optB88-vdW": 0.52, "HSE06-D3(BJ)": 0.48, "ωB97M-V": 0.48, "spread": "0.07 eV (13%)"}, "vibrations": "calculated", "log10_prefactor_per_second_at_400_C": 13.9, "notes_on_the_results": {"doubts": ["An approximate top stands in for its transition state, so its rate is rough."]}}, "other_reactions": [{"equation": "WF₆ → WF₅* + F*", "doubts": ["Some of these results are doubtful; see the notes after them."], "r²SCAN+rVV10": {"reaction_energy_eV": -1.61}, "notes_on_the_results": {"doubts": ["At 400 °C its product mostly falls back.", "Its saddle is very loose, or another motion's."]}}], "notes_on_the_results": {"doubts": ["2 of the face's protons moved to, or well towards, another atom under the bound molecule. The binding includes that, and no barrier to it was searched for."]}}}, "inhibitor_on_the_clean_surfaces": {"TiN(100)": {"whole_molecule": {"held_by": "2 bonds between its O and the face's Ti and 1 bond between its C and the face's Ti", "shortest_distances_Å": {"its O to the face's Ti": 1.99, "its C to the face's Ti": 2.27}, "its_most_stretched_bond": "C–O, by 14%", "bader_charge_of_the_bound_molecule_e": -1.17, "binding_energy_eV": {"r²SCAN+rVV10": -2.19, "rev-vdW-DF2": -1.7, "optB88-vdW": -1.95, "spread": "0.49 eV (22%)"}, "vibrations": "calculated", "desorption": {"log10_prefactor_per_second_at_400_C": 19.6, "log10_rate_constant_per_second": {"r²SCAN+rVV10": [-0.6, 4.0, 6.8], "rev-vdW-DF2": [4.1, 7.6, 9.7], "optB88-vdW": [1.8, 5.8, 8.3], "spread": [4.7, 3.6, 2.9]}}}, "fastest_reaction_by_r²SCAN+rVV10_at_400_C": {"equation": "Hacac → acac* + H*, by O–H scission, with the H going to the face's N", "doubts": ["Some of these results are doubtful; see the notes after them."], "sort": "scission of its O–H bond at the face's N", "lengths_at_its_top_Å": {"O–H, parting": 1.14, "H–N, forming": 1.37}, "bader_charge_of_the_gas's_atoms_at_its_end_e": -0.5, "vibrations": "calculated", "log10_prefactor_per_second_at_400_C": 14.4, "notes_on_the_results": {"doubts": ["By r²SCAN+rVV10 at 400 °C its H could return within a second, so its rate holds only if that H is carried off."]}}, "other_reactions": [{"equation": "Hacac → C₅H₇O₂* + H*, by C–H scission, with the H going to the face's N", "notes_on_the_results": {"doubts": ["At 400 °C its product mostly falls back."]}}]}, "Al₂O₃": {"cell": "1.11 nm², 111 atoms before the gas, 1×1 k-points and 540 eV", "whole_molecule": {"held_by": "1 bond between its O and the face's Al and 1 hydrogen bond between its O and the face's H", "shortest_distances_Å": {"its O to the face's Al": 1.96, "its O to the face's H": 1.96}, "bader_charge_of_the_bound_molecule_e": -0.01, "binding_energy_eV": {"r²SCAN+rVV10": -1.44, "rev-vdW-DF2": -1.28, "optB88-vdW": -1.52, "HSE06-D3(BJ)": -1.39, "ωB97M-V": -1.5, "spread": "0.24 eV (17%)"}, "vibrations": "calculated", "desorption": {"log10_prefactor_per_second_at_400_C": 18.6, "log10_rate_constant_per_second": {"r²SCAN+rVV10": [6.1, 8.9, 10.7], "rev-vdW-DF2": [7.7, 10.1, 11.7], "optB88-vdW": [8.3, 10.2], "HSE06-D3(BJ)": [6.6, 9.3, 11.0], "ωB97M-V": [5.6, 8.5, 10.3]}}}, "fastest_reaction_by_r²SCAN+rVV10_at_400_C": {"equation": "OH* + Hacac → acac* + H₂O", "sort": "condensation of its O–H with the face's O–H group", "lengths_at_its_top_Å": {"O–H, parting": 1.65, "H–O, forming": 0.99, "Al–O, forming": 2.44}, "reaction_energy_with_the_by_product_in_the_gas_eV": {"r²SCAN+rVV10": -0.27, "rev-vdW-DF2": -0.13, "optB88-vdW": -0.3, "HSE06-D3(BJ)": -0.29, "ωB97M-V": -0.36, "spread": "0.23 eV (85%)"}, "the_same_with_the_product_settled_to_a_lower_form_which_the_rates_do_not_use_eV": {"r²SCAN+rVV10": -0.67, "rev-vdW-DF2": -0.56, "optB88-vdW": -0.74, "HSE06-D3(BJ)": -0.71, "ωB97M-V": -0.78, "spread": "0.22 eV (33%)"}, "desorption_barrier_of_the_by_product_eV": {"r²SCAN+rVV10": 0.91, "rev-vdW-DF2": 0.77, "optB88-vdW": 0.84, "HSE06-D3(BJ)": 0.76, "ωB97M-V": 0.88, "spread": "0.15 eV (16%)"}, "vibrations": "calculated", "log10_prefactor_per_second_at_400_C": 13.1}, "other_reactions": [{"equation": "Hacac → acac* + H*, by O–H scission", "doubts": ["Some of these results are doubtful; see the notes after them."], "notes_on_the_results": {"doubts": ["At 400 °C its product mostly falls back.", "Another proposed path, which might be lower, came to nothing in DFT.", "Its reaction energy is that of a lower form of the product, to which no way was calculated."]}}]}}, "inhibitor_layers": {"TiN(100)": {"form": "a layer of C₅H₇O₂ from Hacac, held by O–Ti bonds (Hacac → C₅H₇O₂* + ½ H₂)", "doubts": ["Some of these results are doubtful; see the notes after them."], "molecules_in_the_cell": 6, "molecules_per_nm2": 3.4, "height_Å": 5.0, "bonds_to_the_face": {"O–Ti": {"for_each_molecule": 2.0, "mean_Å": 1.98}}, "share_of_the_face_hidden_from_above": 0.95, "widest_opening_from_above_Å": 0.7, "widest_opening_with_one_missing_Å": 2.2, "energy_of_adding_the_first_eV": {"r²SCAN+rVV10": -2.22, "rev-vdW-DF2": -1.87, "optB88-vdW": -2.12, "spread": "0.35 eV (16%)"}, "loss_by_H₂": {"equation": "C₅H₇O₂* + H₂ → Hacac + H*", "reaction_energy_with_the_by_product_in_the_gas_eV": {"r²SCAN+rVV10": 2.23, "rev-vdW-DF2": 1.91, "optB88-vdW": 2.25, "spread": "0.34 eV (15%)"}, "vibrations": "calculated", "log10_rate_per_molecule_per_second": {"r²SCAN+rVV10": [-11.6, -6.8, -4.0], "rev-vdW-DF2": [-9.2, -6.4, -4.7], "optB88-vdW": [-11.8, -7.1, -4.7], "spread": [2.6, 0.7, 0.7]}}, "notes_on_the_results": {"doubts": ["The program warned of the cell with 3 molecules (density in vacuum).", "The program warned of the cell with 4 molecules (density in vacuum).", "The program warned of the cell with 5 molecules (density in vacuum).", "The program warned of the cell with 7 molecules (density in vacuum).", "The program warned of the layer with a hole (density in vacuum)."]}}, "Al₂O₃": {"form": "a layer of C₅H₇O₂ from Hacac, held by O–Al bonds, in place of some of the face's OH (Hacac + OH* → C₅H₇O₂* + H₂O)", "molecules_in_the_cell": 4, "molecules_per_nm2": 3.6, "height_Å": 4.0, "bonds_to_the_face": {"O–Al": {"for_each_molecule": 2.0, "mean_Å": 1.92}}, "hydrogen_bonds": {"the face's O–H to its O": {"for_each_molecule": 0.5, "mean_Å": 2.01}}, "share_of_the_face_hidden_from_above": 0.92, "widest_opening_from_above_Å": 2.2, "widest_opening_with_one_missing_Å": 2.4, "face's_protons_left_in_the_cell": {"O–H": 4}, "energy_of_adding_the_first_eV": {"r²SCAN+rVV10": -0.67, "rev-vdW-DF2": -0.56, "optB88-vdW": -0.74, "HSE06-D3(BJ)": -0.71, "ωB97M-V": -0.78, "spread": "0.22 eV (33%)"}, "loss_by_heat": {"equation": "C₅H₇O₂* + H* → Hacac", "doubts": ["Some of these results are doubtful; see the notes after them."], "reaction_energy_with_the_by_product_in_the_gas_eV": {"r²SCAN+rVV10": 1.17, "rev-vdW-DF2": 1.03, "optB88-vdW": 1.34, "HSE06-D3(BJ)": 0.94, "ωB97M-V": 1.32, "spread": "0.40 eV (34%)"}, "vibrations": "calculated", "log10_rate_per_molecule_per_second": {"r²SCAN+rVV10": [3.4, 5.6, 7.0], "rev-vdW-DF2": [2.9, 5.2, 6.7], "optB88-vdW": [2.8, 5.2, 6.7], "HSE06-D3(BJ)": [4.0, 6.1, 7.4], "ωB97M-V": [2.9, 5.2, 6.7], "spread": [1.2, 0.9, 0.7]}, "notes_on_the_results": {"doubts": ["The layer is crowded, in that its weakest molecule gains 0.7 eV less than a lone one in r²SCAN+rVV10. Any one molecule's loss can relieve that, so a fast loss may only thin the layer."]}}, "loss_by_H₂": {"equation": "C₅H₇O₂* + H₂ → Hacac + H*", "doubts": ["Some of these results are doubtful; see the notes after them."], "reaction_energy_with_the_by_product_in_the_gas_eV": {"r²SCAN+rVV10": 2.18, "rev-vdW-DF2": 1.85, "optB88-vdW": 2.22, "HSE06-D3(BJ)": 1.83, "ωB97M-V": 2.35, "spread": "0.52 eV (24%)"}, "vibrations": "calculated", "log10_rate_per_molecule_per_second": {"r²SCAN+rVV10": [-13.4, -9.6, -7.2], "rev-vdW-DF2": [-13.2, -9.5, -7.1], "optB88-vdW": [-13.5, -9.7, -7.3], "HSE06-D3(BJ)": [-12.9, -9.2, -6.9], "ωB97M-V": [-13.3, -9.5, -7.1], "spread": [0.6, 0.5, 0.4]}, "notes_on_the_results": {"doubts": ["The layer is crowded, in that its weakest molecule gains 0.7 eV less than a lone one in r²SCAN+rVV10. Any one molecule's loss can relieve that, so a fast loss may only thin the layer."]}}}}, "precursor_on_a_full_layer": {"TiN(100)": {"cell": "1.78 nm², with 244 atoms in the slab and its layer, 2×2 k-points and a cutoff of 570 eV", "doubts": ["Some of these results are doubtful; see the notes after them."], "not_searched": ["The products of an attack at the O that anchors the inhibitor, with a ligand going to the face's Ti didn't keep their bonds as DFT relaxed them."], "whole_molecule": {"held_by": "the charge that it has traded with the surface, with no bond or hydrogen bond, going by distances", "shortest_distances_Å": {"its F to an inhibitor's H": 2.31}, "height_of_its_W_above_the_undisturbed_layer's_highest_heavy_atom_Å": 2.7, "bader_charge_of_the_bound_molecule_e": -0.74, "binding_energy_eV": {"r²SCAN+rVV10": -1.3, "rev-vdW-DF2": -1.03, "optB88-vdW": -1.24, "spread": "0.27 eV (21%)"}, "vibrations": "estimated", "desorption": {"log10_prefactor_per_second_at_400_C": 15.5, "log10_rate_constant_per_second": {"r²SCAN+rVV10": [4.3, 6.8, 8.4], "rev-vdW-DF2": [6.9, 8.9, 10.0], "optB88-vdW": [4.9, 7.3, 8.7], "spread": [2.6, 2.1, 1.6]}}}, "fastest_reaction_by_r²SCAN+rVV10_at_400_C": {"equation": "WF₆ → WF₅* + F*", "doubts": ["Some of these results are doubtful; see the notes after them."], "sort": "scission of its W–F bond", "lengths_at_its_top_Å": {"W–F, parting": 2.65}, "reaction_energy_eV": {"r²SCAN+rVV10": -0.67, "rev-vdW-DF2": -0.32, "optB88-vdW": -0.63, "spread": "0.35 eV (52%)"}, "vibrations": "from the clean face and estimated", "log10_prefactor_per_second_at_400_C": 10.9, "notes_on_the_results": {"doubts": ["By r²SCAN+rVV10 at 400 °C its product mostly falls back, so its rate rests on the assumed further step, and would be higher if that is quicker.", "Its product has a WF₅ with no bond to the face or the layer. Whether that would stay wasn't calculated."]}}, "notes_on_the_results": {"doubts": ["The bound precursor is partly or wholly an ion, with no bond to the face or the layer. Such ions repel, so this binding holds only for about one to a cell, and doesn't show that they would fill the sites. No hybrid checked that transfer of charge, which semilocal functionals tend to overstate."]}}}, "precursor_on_a_layer_with_one_molecule_missing": {"TiN(100)": {"cell": "1.78 nm², with 230 atoms in the slab and its layer, 2×2 k-points and a cutoff of 570 eV", "doubts": ["Some of these results are doubtful; see the notes after them."], "whole_molecule": {"held_by": "the charge that it has traded with the surface, with no bond or hydrogen bond, going by distances", "shortest_distances_Å": {"its F to an inhibitor's H": 2.17}, "height_of_its_W_above_the_undisturbed_layer's_highest_heavy_atom_Å": 2.4, "bader_charge_of_the_bound_molecule_e": -0.73, "binding_energy_eV": {"r²SCAN+rVV10": -1.26, "rev-vdW-DF2": -1.01, "optB88-vdW": -1.23, "spread": "0.25 eV (20%)"}, "vibrations": "estimated", "desorption": {"log10_prefactor_per_second_at_400_C": 15.5, "log10_rate_constant_per_second": {"r²SCAN+rVV10": [4.7, 7.1, 8.6], "rev-vdW-DF2": [7.1, 9.0, 10.1], "optB88-vdW": [5.0, 7.4, 8.8], "spread": [2.4, 1.9, 1.5]}}}, "notes_on_the_results": {"doubts": ["The whole precursor binds more strongly once it has entered between the inhibitors, which is listed as a reaction.", "The bound precursor is partly or wholly an ion, with no bond to the face or the layer. Such ions repel, so this binding holds only for about one to a cell, and doesn't show that they would fill the sites. No hybrid checked that transfer of charge, which semilocal functionals tend to overstate."]}}, "Al₂O₃": {"note": "These take the layer as given, though r²SCAN+rVV10 doesn't show it to stay at 250 or 400 or 550 °C.", "cell": "1.11 nm², with 147 atoms in the slab and its layer, 1×1 k-points and a cutoff of 570 eV", "doubts": ["Some of these results are doubtful; see the notes after them."], "whole_molecule": {"held_by": "bonding of its W to the face's O and hydrogen bonding of its F to the face's H", "shortest_distances_Å": {"its F to the face's H": 2.08, "its W to the face's O": 2.07}, "height_of_its_W_above_the_undisturbed_layer's_highest_heavy_atom_Å": -1.8, "bader_charge_of_the_bound_molecule_e": -0.3, "binding_energy_eV": {"r²SCAN+rVV10": -0.98, "rev-vdW-DF2": -0.52, "optB88-vdW": -0.8, "HSE06-D3(BJ)": -0.77, "spread": "0.46 eV (47%)"}, "vibrations": "estimated", "desorption": {"log10_prefactor_per_second_at_400_C": 17.7, "log10_rate_constant_per_second": {"r²SCAN+rVV10": [8.7, 10.7, 11.9], "rev-vdW-DF2": ["at once", "at once", "at once"], "optB88-vdW": [10.5, 12.1, 13.1], "HSE06-D3(BJ)": [10.7, 12.3, "at once"]}}}, "fastest_reaction_by_r²SCAN+rVV10_at_400_C": {"equation": "O–H* + WF₆ → O–WF₅* + HF", "sort": "exchange of its F with the face's O–H", "lengths_at_its_top_Å": {"O–H, parting": 1.22, "H–F, forming": 1.12, "W–O, forming": 1.89}, "reaction_energy_with_the_by_product_in_the_gas_eV": {"r²SCAN+rVV10": -1.12, "rev-vdW-DF2": -0.9, "optB88-vdW": -1.12, "HSE06-D3(BJ)": -1.25, "spread": "0.35 eV (31%)"}, "desorption_barrier_of_the_by_product_eV": {"r²SCAN+rVV10": 0.38, "rev-vdW-DF2": 0.29, "optB88-vdW": 0.36, "HSE06-D3(BJ)": 0.22, "spread": "0.16 eV (42%)"}, "vibrations": "calculated and from the clean face and estimated", "log10_prefactor_per_second_at_400_C": 13.3}, "other_reactions": [{"equation": "WF₆ → WF₅* + F*", "doubts": ["Some of these results are doubtful; see the notes after them."], "r²SCAN+rVV10": {"reaction_energy_eV": -1.37}, "notes_on_the_results": {"doubts": ["At 400 °C its product mostly falls back.", "Its saddle wasn't followed down to the reactants and the products.", "Its product is a neutral WHOF₅ with no bond to the face or the layer, which could desorb. That wasn't calculated, so its rate isn't that of anything's staying, and leaves out any escape before that product falls back."]}}], "notes_on_the_results": {"doubts": ["The whole precursor also has a lower state between the inhibitors. In r²SCAN+rVV10 it lies at -1.37 eV from the gas, and a held structure on that way in at -0.09. The rates don't wait in it, and so may be too high where it's cool."]}}}, "comparison": {"about": "These are calculated steps on ideal slabs, and no forecast of whether or where a film grows, even where the methods agree. A rule that we built on such steps called 22 of 50 published cases of selective deposition rightly (44%), where always saying “no selectivity” gets 25. What follows comes from the same states as the rates above. The precursor's uptake is how often an empty site gains it for at least a second. Where the bound molecule stays that long, every collision is assumed to count, less any that a calculated saddle before that state turns back. Otherwise it's the collisions times the chance of its likeliest reaction that leaves its central atom there. It has a range where a product can fall back or carry that atom off, or where the whole molecule, if it ignored its neighbours, would fill most sites but leaves within a second, as the further step that uses that state up takes a second or no time. Where r²SCAN+rVV10 has a by-product leave within that second, its calculated exit is the further step, and gives no range. By our own criterion the inhibitor stays where a lone molecule takes the layer's form within 100 s at 100 Pa, and then can't return to the gas within a second. A form that loses an H to a metal, or an acidic one to a bare metallic nitride's N or a metal's adsorbed O (whose hop to the metal is assumed), stays instead unless it's over 0.2 eV uphill in free energy, with that H adsorbed or gone as H₂ at 0.1 Pa, and always where we lack the H's energy. The layer is then taken to be complete, unless heat removes one of its molecules, or takes one over the top of a scission on a metal (other than a β hydrogen's), within a second, which may only thin it, and the precursor then has no rate. Nor has it where a form that wouldn't last crosses such a top, or loses one of two fragments other than H, sooner than it returns to the gas. Otherwise, where no form stays the surface is taken to be clean, though a few molecules may still break there, and where only another form does, whose layer wasn't calculated, the precursor has no rate. A layer is full by our own cut-off on what a further molecule gains, and a missing molecule's site is as it was before the inhibitor came. Further bonds, cross-links and reactions of a molecule's leftover ligands are left out, and only a few sorts of loss were searched. A form that has given off a by-product is assumed not to return, though on a hydroxylated oxide it might, by taking a neighbouring OH's proton.", "the_inhibitor's_fate": {"TiN(100)": {"note": "These leave out its decomposition, which has no calculated rate.", "r²SCAN+rVV10": ["stays unless it decomposes", "stays unless it decomposes", "stays unless it decomposes"], "rev-vdW-DF2": ["stays unless it decomposes", "stays unless it decomposes", "stays unless it decomposes"], "optB88-vdW": ["stays unless it decomposes", "stays unless it decomposes", "stays unless it decomposes"]}, "Al₂O₃": {"r²SCAN+rVV10": ["thins or decomposes", "thins or decomposes", "thins or decomposes"], "rev-vdW-DF2": ["thins or decomposes", "thins or decomposes", "thins or decomposes"], "optB88-vdW": ["thins or decomposes", "thins or decomposes", "thins or decomposes"], "HSE06-D3(BJ)": ["thins or decomposes", "thins or decomposes", "thins or decomposes"], "ωB97M-V": ["thins or decomposes", "thins or decomposes", "thins or decomposes"]}}, "log10_of_the_precursor's_uptake_on_TiN(100)_over_that_on_Al₂O₃": {"without the inhibitor": {"r²SCAN+rVV10": [0.1, 0.5, "0.0 to 1.1"], "rev-vdW-DF2": ["0.0 to 2.0", "0.0 to 2.6", "0.1 to 2.9"], "optB88-vdW": [0.6, "0.0 to 1.4", "0.0 to 1.9"], "spread": [1.9, 2.1, 1.8]}}, "at_400_C": {"the inhibitor": "By r²SCAN+rVV10, on TiN(100) the inhibitor stays unless it decomposes, and on Al₂O₃ it thins or decomposes. On TiN(100) the layer's form lasts only if the H that it loses is carried off. On TiN(100) no rate is given for the layer's loss by heat. On Al₂O₃ heat removes a better-held molecule of the layer in about 10^-6 s (C₅H₇O₂* + H* → Hacac, +1.2 eV). What that leaves can differ from the calculated gap.", "without the inhibitor": "By r²SCAN+rVV10, on TiN(100) the precursor binds by 3.7 eV and stays, and is assumed to be taken up at every collision, which is an upper limit, as any barrier on its way in is left out. On Al₂O₃ the precursor is taken up by reacting (O–H* + WF₆ → O–WF₅* + HF), at very roughly 10^4 s⁻¹. On Al₂O₃ the top is approximate, so the rate is rough. On Al₂O₃ part of that reaction's way has no calculated top, so the rate may be too high. Its calculated uptake is within tenfold on the two by r²SCAN+rVV10, but left undecided between the two by rev-vdW-DF2 and optB88-vdW. It's over 1 s⁻¹ on both by all 3 methods."}}, "run_times": {"about": "Measured hours of all the calculations that this pair draws on, most of which other records share. A card is a GPU.", "programs": ["dft", "dft", "PET-MAD-S 1.6.0", "dft-python", "simple-dftd3 1.7"], "r²SCAN+rVV10": {"core_hours": 2103.35}, "rev-vdW-DF2": {"core_hours": 153.88}, "optB88-vdW": {"core_hours": 191.06}, "HSE06-D3(BJ)": {"core_hours": 48.47, "card_hours": 0.13}, "ωB97M-V": {"core_hours": 32.65, "card_hours": 0.18}, "searches, and other runs": {"core_hours": 968.04, "card_hours": 0.34}}}